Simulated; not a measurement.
{"material": "amorphous Si₅₂Ca₄₈ oxide", "family": "silicate glasses and oxynitrides", "design": {"base": "Si", "second": "Ca", "second_percent": 48, "third": null, "third_percent": 0, "fourth": null, "fourth_percent": 0, "nitrogen": 0}, "nominal_atomic_percent": {"Ca": 19.05, "O": 60.32, "Si": 20.63}, "method": "One cell of this glass, which learned potentials quenched from the melt and DFT then relaxed. One cell's values scatter about the glass's. Springs kept the hot anions from pairing. So fast a quench leaves more disorder than a real glass has, and the composition may really crystallise or unmix. VASP then calculated the cells in r²SCAN+rVV10 at one k-point, without spin. A cell counts as relaxed if no force is over 0.15 eV/Å. A learned potential proposes how the ions follow a strain or a field, and directions in which it slides are pinned. That can leave one cell's modulus a fifth too high. The moduli are Voigt's averages, an upper bound. Neighbours are counted within 1.32 times the cation's usual distance to its three nearest anions, and their means are over the cations. The mean bond length averages each kind of bond's median. The formation energy is from the elements' crystals and molecules, whose runs had their own cutoff and k-meshes, with no correction. The electrons' responses are plain r²SCAN's. The spectrum is of independent electrons on a finer mesh, with the empty bands raised by HSE06's shift. Tauc's line is fitted where α is 30,000 to 200,000 per cm, and no gap is given where it ends well below the cells' lowest transitions. The index is at 633 nm, from ε∞ in a finite field, with that spectrum's dispersion.", "check_against_measurements": {"summary": "Against measurements on dense films and bulk glasses of oxides and oxynitrides, this method's mean error, and its root-mean-square error in a change, were: density 1% low and 5% (45 cases); Young's modulus 18% low and 21% (29 cases); index 1% high and 3% (34 cases); dielectric constant κ 3% low and 37% (76 cases); Tauc gap 13% low and 23% (31 cases, and 1 with no value). Over amorphous materials of all sorts, they were 1% high and 2% for 50 bond lengths, and 1% high and 13% for 53 coordination numbers. No formation energy or thermal conductivity was compared.", "properties": {"density": {"bar": "met", "least_change_taken_as_resolved": "12%"}, "Young's modulus": {"bar": "missed, with an error in a change of 21% (23% among films), against a bar of 11% and 64% for predicting no change", "least_change_taken_as_resolved": "26%"}, "refractive index": {"bar": "missed, with an error in a change of 4.1% among films, against a bar of 3.5% and 19% for predicting no change", "least_change_taken_as_resolved": "7%"}, "dielectric constant κ": {"bar": "missed, with an error in a change of 37% (45% among films), against a bar of 15% and 90% for predicting no change", "least_change_taken_as_resolved": "57%"}, "Tauc gap": {"bar": "missed, with an error in a change of 23%, against a bar of 9% and 39% for predicting no change", "least_change_taken_as_resolved": "26%"}, "mean bond length": {"bar": "missed, with an error in a change of 2.7% among films, against a bar of 2% and 22% for predicting no change", "least_change_taken_as_resolved": "4%"}, "mean coordination number": {"bar": "missed, with an error in a change of 13% (15% among films), against a bar of 10% and 69% for predicting no change", "least_change_taken_as_resolved": "17%"}}}, "atoms_in_the_cell": {"Ca": 19, "O": 61, "Si": 21}, "density_g_per_cm3": 2.747, "youngs_modulus_gpa": 55.951, "mean_coordination": 4.875, "mean_bond_length_angstrom": 2.056, "formation_energy_ev_per_atom": -3.175, "static_dielectric_constant": 8.404, "refractive_index": 1.624, "tauc_gap_ev": 6.253, "bulk_modulus_gpa": 52.807, "shear_modulus_gpa": 21.139, "electronic_dielectric_constant": 2.596, "hse06_gap_between_levels_at_gamma_ev": 5.334, "failures": [], "structure_from_the_learned_potential": {"cubic_cell_side_angstrom": 11.236, "positions_angstrom": {"Ca": [[7.315, 1.433, 10.743], [2.579, 4.387, 4.704], [5.926, 9.323, 6.077], [5.769, 5.833, 6.379], [5.785, 2.696, 2.622], [0.27, 2.736, 6.353], [2.83, 4.912, 1.16], [0.295, 10.9, 4.995], [10.948, 5.948, 2.176], [9.329, 8.301, 5.825], [1.594, 5.174, 8.644], [8.907, 5.018, 7.821], [0.65, 2.884, 10.897], [2.564, 7.855, 3.958], [5.235, 6.327, 9.663], [6.934, 1.534, 7.027], [1.376, 7.564, 10.68], [5.228, 10.152, 1.937], [3.541, 0.725, 10.583]], "O": [[2.648, 8.851, 7.291], [10.278, 4.424, 4.866], [0.534, 10.492, 2.37], [8.173, 3.723, 3.41], [8.769, 6.209, 3.683], [1.443, 1.627, 1.872], [1.694, 0.529, 7.134], [1.385, 0.928, 9.822], [9.588, 2.017, 10.325], [1.075, 7.903, 1.97], [1.091, 4.834, 6.404], [7.31, 6.421, 8.556], [6.538, 8.667, 9.666], [7.788, 4.876, 5.818], [0.343, 8.943, 6.161], [7.696, 10.464, 2.85], [8.403, 9.346, 0.485], [10.633, 0.991, 8.003], [7.758, 1.963, 1.604], [10.147, 6.375, 6.517], [8.856, 1.354, 3.923], [1.207, 4.06, 2.752], [0.353, 1.879, 4.288], [4.176, 4.244, 3.022], [10.912, 9.149, 0.141], [6.989, 0.036, 5.331], [0.847, 7.313, 8.445], [4.863, 0.765, 3.302], [2.563, 2.561, 5.86], [4.968, 7.699, 7.507], [10.309, 2.753, 2.104], [4.073, 6.161, 4.805], [11.037, 3.496, 8.649], [4.066, 0.333, 5.913], [7.007, 7.666, 4.985], [4.895, 4.905, 0.113], [3.024, 10.762, 1.261], [9.134, 8.172, 9.47], [0.63, 9.889, 8.63], [9.428, 10.299, 4.882], [3.809, 1.916, 8.072], [6.215, 5.81, 3.231], [8.673, 2.709, 7.844], [2.397, 11.216, 3.849], [1.173, 5.342, 11.006], [0.729, 6.437, 4.362], [9.855, 8.835, 2.6], [3.432, 7.725, 9.68], [7.787, 8.809, 7.32], [3.082, 3.076, 10.76], [5.599, 10.729, 11.054], [5.599, 3.393, 6.769], [3.771, 6.779, 2.311], [9.709, 6.894, 0.531], [5.286, 2.195, 0.513], [5.537, 3.186, 9.431], [6.778, 0.112, 8.825], [4.486, 10.013, 8.746], [4.377, 9.56, 4.183], [3.879, 4.796, 8.203], [7.284, 8.006, 2.362]], "Si": [[7.286, 6.956, 3.599], [4.584, 5.796, 3.29], [3.849, 8.514, 8.333], [7.694, 8.006, 8.678], [5.929, 10.203, 9.568], [8.35, 9.193, 2.087], [8.212, 11.147, 4.315], [4.646, 3.389, 8.043], [9.904, 2.291, 8.795], [1.033, 8.654, 7.587], [8.816, 2.394, 2.679], [0.02, 9.075, 1.757], [9.493, 8.274, 11.032], [8.702, 4.768, 4.544], [11.232, 5.685, 5.577], [1.941, 0.111, 2.25], [0.531, 2.605, 2.888], [0.784, 0.251, 8.527], [4.005, 11.131, 4.323], [3.072, 1.353, 6.727], [4.682, 3.394, 10.864]]}}, "structure_relaxed_by_dft": {"cubic_cell_side_angstrom": 11.205, "positions_angstrom": {"Ca": [[7.308, 1.376, 10.731], [2.59, 4.371, 4.716], [5.898, 9.305, 6.063], [5.749, 5.817, 6.365], [5.757, 2.672, 2.594], [0.266, 2.718, 6.342], [2.831, 4.876, 1.161], [0.293, 10.849, 4.996], [10.953, 5.914, 2.08], [9.283, 8.275, 5.77], [1.598, 5.128, 8.647], [8.897, 4.998, 7.795], [0.619, 2.844, 10.892], [2.557, 7.832, 3.945], [5.264, 6.328, 9.675], [6.914, 1.531, 7.018], [1.362, 7.556, 10.661], [5.195, 10.061, 1.921], [3.535, 0.729, 10.57]], "O": [[2.626, 8.776, 7.263], [10.257, 4.415, 4.844], [0.521, 10.481, 2.395], [8.156, 3.746, 3.37], [8.754, 6.225, 3.659], [1.466, 1.632, 1.869], [1.708, 0.488, 7.142], [1.381, 0.904, 9.822], [9.549, 1.971, 10.303], [1.064, 7.895, 1.956], [1.084, 4.808, 6.404], [7.323, 6.409, 8.542], [6.523, 8.64, 9.638], [7.765, 4.875, 5.793], [0.313, 8.903, 6.159], [7.648, 10.459, 2.853], [8.385, 9.413, 0.465], [10.605, 0.945, 7.987], [7.736, 1.959, 1.588], [10.113, 6.363, 6.49], [8.81, 1.382, 3.925], [1.223, 4.05, 2.771], [0.352, 1.857, 4.286], [4.165, 4.225, 3.02], [10.893, 9.189, 0.14], [6.937, 0.052, 5.321], [0.828, 7.247, 8.441], [4.851, 0.747, 3.274], [2.552, 2.538, 5.864], [4.972, 7.667, 7.498], [10.293, 2.738, 2.093], [4.076, 6.15, 4.791], [11.03, 3.449, 8.655], [4.071, 0.314, 5.906], [6.978, 7.686, 4.932], [4.91, 4.885, 0.129], [3.004, 10.705, 1.259], [9.125, 8.228, 9.416], [0.64, 9.818, 8.644], [9.39, 10.296, 4.884], [3.814, 1.898, 8.068], [6.207, 5.804, 3.187], [8.67, 2.695, 7.803], [2.397, 11.188, 3.854], [1.106, 5.333, 11.066], [0.753, 6.421, 4.347], [9.808, 8.838, 2.596], [3.426, 7.69, 9.672], [7.758, 8.798, 7.275], [3.072, 3.099, 10.688], [5.566, 10.687, 11.027], [5.572, 3.376, 6.716], [3.751, 6.76, 2.292], [9.668, 6.954, 0.52], [5.25, 2.161, 0.485], [5.551, 3.196, 9.385], [6.752, 0.104, 8.796], [4.453, 9.975, 8.718], [4.365, 9.513, 4.172], [3.871, 4.792, 8.179], [7.247, 8.007, 2.3]], "Si": [[7.266, 6.963, 3.55], [4.577, 5.781, 3.271], [3.832, 8.467, 8.31], [7.687, 8.001, 8.638], [5.896, 10.168, 9.54], [8.313, 9.209, 2.064], [8.169, 11.14, 4.313], [4.635, 3.382, 8.007], [9.881, 2.252, 8.774], [1.01, 8.59, 7.578], [8.788, 2.403, 2.665], [0.008, 9.071, 1.762], [9.474, 8.336, 10.977], [8.684, 4.779, 4.516], [0.006, 5.672, 5.559], [1.938, 0.11, 2.258], [0.54, 2.599, 2.894], [0.787, 0.212, 8.525], [4.005, 11.088, 4.314], [3.071, 1.325, 6.726], [4.681, 3.386, 10.813]]}}, "run_times": ["melt and quench on the learned potential PET-MAD-S 1.6 (with VASP's single points, to correct its pressure), 4 runs (101 atoms): 5,262 to 8,154 s each on 4 vCPUs (AMD EPYC).", "r²SCAN+rVV10 relaxation in VASP, 6 runs (98 to 101 atoms): 262 to 722 s each on 16 vCPUs (AMD EPYC, Intel Xeon).", "r²SCAN response to a field in VASP, 4 runs (98 to 101 atoms): 833 to 2,798 s each on 16 vCPUs (AMD EPYC, Intel Xeon).", "r²SCAN+rVV10 force constants in VASP, 4 runs (98 to 101 atoms): 438 to 782 s each on 16 vCPUs (AMD EPYC, Intel Xeon).", "r²SCAN+rVV10 elastic constants in VASP, 6 runs (98 to 101 atoms): 718 to 1,155 s each on 16 vCPUs (AMD EPYC, Intel Xeon).", "HSE06 levels in VASP, 4 runs (98 to 101 atoms): 130 to 306 s each on 16 vCPUs (AMD EPYC, Intel Xeon).", "r²SCAN optical spectrum in VASP, 4 runs (98 to 101 atoms): 481 to 603 s each on 16 vCPUs (AMD EPYC, Intel Xeon).", "melt and quench on the learned potential PET-MAD-S 1.6, 2 runs (98 atoms): 3,573 to 4,563 s each on 4 vCPUs (AMD EPYC, Intel Xeon)."]}